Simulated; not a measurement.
{"subject": "A step of wet etching: the Si–Ge bond of SiH₂(OH)–GeH₃, attacked in water by H₃O⁺ (hydrolysis), with 3 further water molecules", "context": "The cluster is a free molecule that stands for one site of SiGe, with no lattice to hold it. The etchant is met in acid baths. Clusters and etchants are crossed systematically, so this needn't be a workable etch, and one step's rate isn't a film's etch rate.", "cluster_smiles": "O[SiH2:1][GeH3:2]", "etchant_smiles": "[OH3+:3]", "numbered_atoms": "1 is the centre, 2 leaves it, and 3 or an atom like it attacks. Protons on N, O, S and halogens are free to move, so the names are of the starting forms.", "total_charge": 1, "method": {"search": "A learned potential (OrbMol-v2), with a correction for the solvent that we fitted to DFT, searched at random for the complexes, intermediates and saddles, with protons passing directly or by way of the other molecules. It kept only paths on which the named etchant breaks the named bond, though a water may bind the centre too, and which leave the cluster's other bonds whole. So an attack by another of the molecules, on another bond or on a capping group may be faster. Most of that search ran on a quicker network that we taught to copy the potential, which then refined the lowest. All structures are closed shells, so no path by way of radicals, or of the solid's own electrons and holes, was searched.", "structures_and_vibrations": "B3LYP-D4 in PySCF, in a C-PCM continuum of water with SMD's radii (but at least 2 Å for metals), then converged the lowest candidates, followed each saddle downhill to both its ends by relaxations in short steps, and gave the vibrations, by differences of its forces. Its basis is def2-SVP on H to F, and def2-TZVP on heavier atoms without the main groups' f functions, with diffuse functions on N, chalcogens and halogens. Every structure, vibration and energy here is from DFT or beyond. ", "energies": "Final energies are single points by PySCF, in the def2-TZVPD basis with density fitting, in SMD's continuum of water at 25 °C, with SMD18's radii for Br and I and at least 2 Å for each metal. Elements past Kr have def2's scalar-relativistic core potentials, and there is no other relativity, no spin–orbit coupling and no counterpoise correction. The second continuum is C-PCM, with 1.2 times the van der Waals radii (1.32 Å for H, and at least 2.4 Å for metals) and no surface tensions. The values in a vacuum are on the same structures. There most ions with two or more negative charges don't bind their last electrons, which only the basis holds in. CCSD(T) is a composite estimate of its basis limit in a vacuum, with ωB97M-V's solvation energy added: Hartree–Fock in quadruple zeta, MP2's correlation extrapolated from triple and quadruple zeta (both by PySCF), and Psi4's DLPNO-CCSD(T) less its local MP2 in triple zeta, with its normal cut-offs, but for a tight one on pairs and looser ones on triples. The bases are jun-cc-pV(n+d)Z for H, B to F and Al to Cl, cc-pwCVnZ for the d block, and aug-cc-pwCVnZ less its highest diffuse shell for the heavier p block, with core potentials from Cu on. The d block's outer cores and the heavier p block's d shells are correlated, and other cores are frozen. On 14 small reactions of ours, the local approximation was 0.014 eV (0.6% of their mean size) from canonical CCSD(T) on average, and at most 0.04 eV (3%), and bound every complex a little too weakly.", "charges_and_bond_orders": "Charges, Wiberg's bond orders (both in intrinsic atomic orbitals) and frontier levels are ωB97M-V's in SMD. Atoms are numbered by their lines in that point's own structure, and angles are in degrees.", "free_energies": "A free energy adds to each method's energy the zero-point and thermal terms of a rigid rotor and harmonic oscillator, with Grimme's free-rotor entropy for soft modes, at 1 mol/L. Each state is the lowest arrangement that was found for it, with no symmetry number or entropy of conformers, so values are for one bond. Changes of conformer and of hydrogen bonds, the moves of protons away from an intermediate's centre or within the reactants' and products' complexes, and a metal's uptake of water are all taken to be fast.", "barriers_and_rates": "The barrier is the largest rise in free energy along the path, from the separate reactants, their complex, or any intermediate that is reached before that rise's top. B3LYP-D4, with estimated thermal terms, judges which minima off the path are so reached. But where such a minimum seemed deep enough to raise the barrier, and its way in lay within about 30 kJ/mol of that top, ωB97M-V at 25 °C settles it for all methods. Every method's barrier is along the path that is lowest by ωB97M-V, which needn't be its own lowest. Rates are Eyring's, with no tunnelling or recrossing. The continuum is that of pure water at 25 °C at every temperature, which is a rough stand-in for a hot or concentrated bath, and its own entropy is counted in the energy. Bringing molecules together costs a gas's entropy here, so a barrier from the separate reactants probably grows too fast with temperature, by roughly 15 kJ/mol in 100 K, and these rates give no reliable activation energy."}, "known_errors": "These calculations missed their check against measurements, in every method. On 31 measured rates of molecules in water, ωB97M-V's barriers are 13 kJ/mol (17%) off on average, which is over a hundredfold in rate. It orders 49 of 53 clearly different pairs of molecules' rates rightly, but its differences are about as far off as the measured ones are large. Against 19 etch rates of Si, Ge and their compounds, each taken as one site's barrier, it's 27 kJ/mol (30%) off, and orders only 16 of 21 clear pairs rightly, so it doesn't predict selectivities. Its 22 activation energies are 30 kJ/mol (51%) too low on average. No molecule tested an oxidation, fluoride's attack on Si, or any bond of Si or Ge but Si–O, and nothing tested HfO₂, ZrO₂, a low-k film or any III–V compound but AlN. For bonds of Ge, ωB97M-V rightly makes SiGe slower than Si in TMAH, but with a barrier 40 kJ/mol (46%) too high. That of Ge in H₂O₂ is 57 (83%) too high, which wrongly makes it slower than Si there, though it really etches far faster. H₃O⁺ has to stay beside the bond, and one of its own few waters attacks, so its barrier is probably higher than in a bath. Water's own path also runs in such a bath, so a barrier above water's doesn't mean that this etchant slows the step. In our own tests, three new searches in place of the one, with an earlier and less thorough way of following them up, moved 102 barriers by 4 kJ/mol (6%) on average, 13 of them by over 10, and by at most 26. Converging and vibrating the structures again in a triple-zeta basis on every atom moved 21 smaller cases' barriers by 1.2 kJ/mol (1.4%) on average, and by at most 4. The forces leave out the grid's response. Adding it, on a finer grid, moved 34 structures' free energies by 0.3 kJ/mol on average (0.4% of a typical barrier), and by at most 3.", "separate_reactants": {"about": "The zero of every level is the cluster alone at 1 mol/L, and the etchant together with its waters at 1 mol/L, each in the continuum.", "cluster": {"centre": "Si2", "centre's_charge": 0.92, "centre's_neighbours": [{"atoms": "Si2–Ge3", "group": "GeH₃, which leaves", "length_ang": 2.392, "bond_order": 0.96, "charge": 0.18}, {"atoms": "Si2–O1", "group": "OH", "length_ang": 1.669, "bond_order": 0.75, "charge": -0.91, "hydrogen_bonds_accepted": 0, "angle_from_the_leaving_atom": 112}, {"atoms": "Si2–H5", "group": "H", "length_ang": 1.482, "bond_order": 0.93, "charge": -0.16, "angle_from_the_leaving_atom": 111}, {"atoms": "Si2–H6", "group": "H", "length_ang": 1.488, "bond_order": 0.9, "charge": -0.18, "angle_from_the_leaving_atom": 110}], "highest_filled_eV": -9.682, "lowest_empty_eV": 0.951}, "etchant_with_its_waters": {"molecules": "H₃O⁺ + 3 H₂O", "highest_filled_eV": -12.24, "imaginary_modes_counted_as_real_per_cm": ["30i"]}}, "mechanism": "direct: no adduct of the new group was found to lie on the path", "lowest_path_found": [{"point": "the reactants' complex", "molecules": "GeSiH₆O + H₃O⁺ + 3 H₂O", "free_energy_at_25_C_kJ_per_mol": {"ωB97M-V": 31.1, "PBE0-D3(BJ)": 24.6, "r²SCAN-D4": 27.0, "LC-ωPBE-D3(BJ)": 31.5, "CCSD(T)": 31.9, "ωB97M-V in C-PCM": 37.7}, "energy_without_thermal_terms_by_ωB97M-V_kJ_per_mol": -32.0, "centre": "Si2", "centre's_charge": 0.89, "centre's_neighbours": [{"atoms": "Si2–Ge3", "group": "GeH₃, which leaves", "length_ang": 2.393, "bond_order": 0.96, "charge": 0.19}, {"atoms": "Si2–O1", "group": "OH", "length_ang": 1.677, "bond_order": 0.72, "charge": -0.87, "hydrogen_bonds_accepted": 1, "angle_from_the_leaving_atom": 110}, {"atoms": "Si2–H9", "group": "H", "length_ang": 1.486, "bond_order": 0.92, "charge": -0.16, "angle_from_the_leaving_atom": 110}, {"atoms": "Si2–H10", "group": "H", "length_ang": 1.482, "bond_order": 0.93, "charge": -0.15, "angle_from_the_leaving_atom": 112}], "imaginary_modes_counted_as_real_per_cm": ["36i"]}, {"point": "saddle 1", "what": "Between the two ends of its descents, Si2–O6 forms, Si2–Ge3 breaks and H20 moves from O6 to O7.", "unstable_mode_per_cm": "70i", "that_mode_mostly_changes": ["Si2–Ge3"], "free_energy_at_25_C_kJ_per_mol": {"ωB97M-V": 129.7, "PBE0-D3(BJ)": 130.6, "r²SCAN-D4": 126.3, "LC-ωPBE-D3(BJ)": 149.2, "CCSD(T)": 140.4, "ωB97M-V in C-PCM": 148.0}, "energy_without_thermal_terms_by_ωB97M-V_kJ_per_mol": 67.5, "centre": "Si2", "centre's_charge": 1.31, "centre's_neighbours": [{"atoms": "Si2–Ge3", "group": "GeH₃, which leaves", "length_ang": 3.235, "bond_order": 0.23, "charge": -0.36}, {"atoms": "Si2–O1", "group": "OH", "length_ang": 1.681, "bond_order": 0.66, "charge": -0.85, "hydrogen_bonds_accepted": 1, "angle_from_the_leaving_atom": 80}, {"atoms": "Si2–O6", "group": "OH", "length_ang": 1.696, "bond_order": 0.66, "charge": -0.83, "hydrogen_bonds_accepted": 1, "angle_from_the_leaving_atom": 177}, {"atoms": "Si2–H9", "group": "H", "length_ang": 1.468, "bond_order": 0.88, "charge": -0.18, "angle_from_the_leaving_atom": 77}, {"atoms": "Si2–H10", "group": "H", "length_ang": 1.47, "bond_order": 0.89, "charge": -0.18, "angle_from_the_leaving_atom": 77}], "other_changing_bonds": [{"atoms": "O6–H20", "length_ang": 1.461, "bond_order": 0.21}, {"atoms": "O7–H20", "length_ang": 1.048, "bond_order": 0.6}], "other_imaginary_modes_counted_as_real_per_cm": ["60i"]}, {"point": "intermediate 1", "what": "an intermediate with the bond broken and a new group on the centre", "molecules": "SiH₄O₂ + GeH₃⁻ + 2 H₃O⁺ + H₂O", "free_energy_at_25_C_kJ_per_mol": {"ωB97M-V": 114.2, "PBE0-D3(BJ)": 111.3, "r²SCAN-D4": 103.8, "LC-ωPBE-D3(BJ)": 133.6, "CCSD(T)": 122.8, "ωB97M-V in C-PCM": 131.6}, "energy_without_thermal_terms_by_ωB97M-V_kJ_per_mol": 48.5, "centre": "Si2", "centre's_charge": 1.4, "centre's_neighbours": [{"atoms": "Si2–Ge3", "group": "GeH₃, which leaves", "length_ang": 4.159, "bond_order": 0, "charge": -0.3}, {"atoms": "Si2–O1", "group": "OH", "length_ang": 1.671, "bond_order": 0.68, "charge": -0.86, "hydrogen_bonds_accepted": 1, "angle_from_the_leaving_atom": 82}, {"atoms": "Si2–O5", "group": "OH", "length_ang": 1.65, "bond_order": 0.76, "charge": -0.86, "hydrogen_bonds_accepted": 1, "angle_from_the_leaving_atom": 45}, {"atoms": "Si2–H9", "group": "H", "length_ang": 1.474, "bond_order": 0.89, "charge": -0.18, "angle_from_the_leaving_atom": 153}, {"atoms": "Si2–H10", "group": "H", "length_ang": 1.476, "bond_order": 0.88, "charge": -0.19, "angle_from_the_leaving_atom": 84}]}, {"point": "saddle 2", "what": "Between the two ends of its descents, H14 moves from O5 to Ge3 and H17 moves from O6 to O5.", "unstable_mode_per_cm": "944i", "that_mode_mostly_changes": ["O5–H14", "Ge3–H14"], "free_energy_at_25_C_kJ_per_mol": {"ωB97M-V": 109.0, "PBE0-D3(BJ)": 101.3, "r²SCAN-D4": 89.7, "LC-ωPBE-D3(BJ)": 122.3, "CCSD(T)": 118.7, "ωB97M-V in C-PCM": 121.9}, "energy_without_thermal_terms_by_ωB97M-V_kJ_per_mol": 56.8, "note": "By ωB97M-V, with the thermal terms, it lies under a neighbouring minimum, and so is no barrier from that side.", "centre": "Si2", "centre's_charge": 1.39, "centre's_neighbours": [{"atoms": "Si2–Ge3", "group": "GeH₃, which leaves", "length_ang": 4.085, "bond_order": 0, "charge": -0.16}, {"atoms": "Si2–O1", "group": "OH", "length_ang": 1.676, "bond_order": 0.67, "charge": -0.86, "hydrogen_bonds_accepted": 1, "angle_from_the_leaving_atom": 84}, {"atoms": "Si2–O5", "group": "OH", "length_ang": 1.641, "bond_order": 0.78, "charge": -0.88, "hydrogen_bonds_accepted": 1, "angle_from_the_leaving_atom": 43}, {"atoms": "Si2–H9", "group": "H", "length_ang": 1.477, "bond_order": 0.89, "charge": -0.18, "angle_from_the_leaving_atom": 153}, {"atoms": "Si2–H10", "group": "H", "length_ang": 1.477, "bond_order": 0.88, "charge": -0.19, "angle_from_the_leaving_atom": 84}], "other_changing_bonds": [{"atoms": "Ge3–H14", "length_ang": 1.927, "bond_order": 0.45}, {"atoms": "O5–H14", "length_ang": 1.17, "bond_order": 0.46}, {"atoms": "O5–H17", "length_ang": 1.322, "bond_order": 0.32}, {"atoms": "O6–H17", "length_ang": 1.115, "bond_order": 0.51}]}, {"point": "the products' complex", "molecules": "SiH₄O₂ + GeH₄ + H₃O⁺ + 2 H₂O", "energy_without_thermal_terms_by_ωB97M-V_kJ_per_mol": -104.5, "centre": "Si2", "centre's_charge": 1.39, "centre's_neighbours": [{"atoms": "Si2–Ge3", "group": "GeH₄, which leaves", "length_ang": 4.416, "bond_order": 0, "charge": 0.39}, {"atoms": "Si2–O1", "group": "OH", "length_ang": 1.658, "bond_order": 0.74, "charge": -0.87, "hydrogen_bonds_accepted": 1}, {"atoms": "Si2–O5", "group": "OH", "length_ang": 1.658, "bond_order": 0.74, "charge": -0.87, "hydrogen_bonds_accepted": 1}, {"atoms": "Si2–H9", "group": "H", "length_ang": 1.47, "bond_order": 0.91, "charge": -0.17}, {"atoms": "Si2–H10", "group": "H", "length_ang": 1.477, "bond_order": 0.88, "charge": -0.19}], "imaginary_modes_counted_as_real_per_cm": ["14i"]}], "barrier": {"range_over_the_methods_kJ_per_mol": 22.9, "that_range_as_percent_of_ωB97M-V's_barrier": 18, "by_ωB97M-V_it_runs": "from the separate reactants to saddle 1", "its_parts_by_ωB97M-V_kJ_per_mol": {"energy_in_a_vacuum": 282.1, "the_continuum": -214.6, "zero_point_energy": 8.3, "thermal_enthalpy": -5.4, "minus_T_times_entropy": 59.3}, "the_same_rise_by_the_structures'_B3LYP-D4_kJ_per_mol": 137.4}, "rates": [{"celsius": 25, "barrier_by_ωB97M-V_kJ_per_mol": 129.7, "log10_of_the_rate_per_second_with_1_mol_per_L_of_etchant": {"ωB97M-V": -9.9, "PBE0-D3(BJ)": -10.1, "r²SCAN-D4": -9.3, "LC-ωPBE-D3(BJ)": -13.3, "CCSD(T)": -11.8, "ωB97M-V in C-PCM": -13.1}, "log10_of_the_dilute_rate_constant_from_the_separate_reactants_by_ωB97M-V_L_per_mol_s": -9.9}, {"celsius": 80, "barrier_by_ωB97M-V_kJ_per_mol": 140.6, "log10_of_the_rate_per_second_with_1_mol_per_L_of_etchant": {"ωB97M-V": -7.9, "PBE0-D3(BJ)": -8.1, "r²SCAN-D4": -7.4, "LC-ωPBE-D3(BJ)": -10.8, "CCSD(T)": -9.5, "ωB97M-V in C-PCM": -10.6}}, {"celsius": 160, "barrier_by_ωB97M-V_kJ_per_mol": 156.5, "log10_of_the_rate_per_second_with_1_mol_per_L_of_etchant": {"ωB97M-V": -5.9, "PBE0-D3(BJ)": -6.0, "r²SCAN-D4": -5.5, "LC-ωPBE-D3(BJ)": -8.3, "CCSD(T)": -7.2, "ωB97M-V in C-PCM": -8.1}}], "net_reaction": {"about": "That bond's reaction with the neutral reagent, between separate molecules in the continuum with no explicit water, each at 1 mol/L but for water, which is pure. Against eight measured equilibria, ωB97M-V's net reactions are 28 kJ/mol (109%) too favourable for the four in which HF replaces a borate's OH, and 6 (47%) off on average for the rest.", "smiles": "O + O[SiH2][GeH3] >> O[SiH2]O + [GeH4]", "free_energy_at_25_C_kJ_per_mol": {"ωB97M-V": -102.4, "PBE0-D3(BJ)": -85.8, "r²SCAN-D4": -98.0, "LC-ωPBE-D3(BJ)": -93.4, "CCSD(T)": -98.4, "ωB97M-V in C-PCM": -106.4}, "energy_without_thermal_terms_by_ωB97M-V_kJ_per_mol": -87.8}, "other_saddles_or_held_points": {"about": "These are the structures' own B3LYP-D4 energies, with no thermal terms, above the reactants' complex. None is on the paths above.", "list": [{"between": ["the reactants' complex", "an adduct"], "is_a_saddle": true, "energy_kJ_per_mol": 33.8, "changing_bonds_ang": ["O–H 1.18", "Si–O 2.66", "O–H 1.23"]}, {"between": ["the reactants' complex", "an adduct"], "is_a_saddle": true, "energy_kJ_per_mol": 91.5, "changing_bonds_ang": ["Si–O 1.83", "O–H 1.14", "O–H 1.29"]}, {"between": ["intermediate 1", "an adduct"], "is_a_saddle": true, "energy_kJ_per_mol": 120.4, "changing_bonds_ang": ["O–H 1.46", "Si–Ge 2.96", "O–H 1.05", "O–H 1.46", "O–H 1.05"]}, {"between": ["the products' complex", "a side reaction's product"], "is_a_saddle": true, "energy_kJ_per_mol": 129.6, "changing_bonds_ang": ["Si–Ge 3.16", "Ge–H 2.47", "O–H 1.05", "O–H 1.48"]}, {"between": ["the reactants' complex", "an adduct"], "is_a_saddle": true, "energy_kJ_per_mol": 130.8, "changing_bonds_ang": ["Si–Ge 2.54", "Si–O 1.80", "O–H 1.50", "O–H 1.51", "O–H 1.04", "O–H 1.04"]}]}, "starts_in_the_search": 8196, "series": ["Si–GeH₃, with H or OH on the centre, in which what changes is the number of OH groups on the centre", "MH₂(OH)–M′H₃, in which what changes is the elements M and M′", "SiH₂(OH)–GeH₃ with each etchant"], "structures_ang": {"the separate cluster": ["O 0.333 -1.542 1.382", "Si -0.451 -0.952 0.032", "Ge 0.114 1.328 -0.421", "H 1.301 -1.498 1.406", "H -1.893 -1.094 0.346", "H -0.136 -1.789 -1.157", "H 1.632 1.480 -0.653", "H -0.284 2.247 0.753", "H -0.616 1.819 -1.689"], "the reactants' complex": ["O -1.305 0.941 -0.437", "Si -1.664 1.065 1.197", "Ge -0.647 -0.737 2.398", "O -1.325 -1.566 -1.444", "O 1.118 1.313 -1.323", "O 1.266 -1.043 -2.276", "O 2.499 1.455 0.845", "H -1.416 0.040 -0.844", "H -3.138 1.049 1.387", "H -1.135 2.384 1.615", "H -1.009 -2.081 1.730", "H 0.892 -0.614 2.403", "H -1.129 -0.775 3.863", "H -1.394 -2.204 -0.713", "H 1.355 -1.094 -3.241", "H -2.009 -1.830 -2.081", "H 1.710 1.364 -0.487", "H 0.162 1.287 -0.984", "H 0.350 -1.352 -2.075", "H 1.256 0.381 -1.753", "H 3.434 1.211 0.749", "H 2.132 0.806 1.470"], "saddle 1": ["O -1.008 -0.259 -0.929", "Si -0.395 -1.520 -0.001", "Ge -3.437 -1.425 1.093", "O 1.933 2.392 0.105", "O 0.218 1.787 -1.745", "O 1.222 -1.512 -0.513", "O 3.005 0.040 0.328", "H -1.953 -0.118 -0.708", "H -0.234 -1.231 1.429", "H -0.924 -2.840 -0.372", "H -4.145 -0.424 2.119", "H -3.256 -2.613 2.147", "H -4.795 -1.987 0.468", "H 0.871 2.080 -1.019", "H 2.565 3.086 -0.154", "H 1.512 2.710 0.923", "H -0.417 2.512 -1.896", "H -0.306 0.951 -1.406", "H 1.436 -1.811 -1.412", "H 2.268 -0.626 -0.007", "H 2.618 0.982 0.298", "H 3.223 -0.173 1.254"], "intermediate 1": ["O -0.384 0.932 -1.988", "Si 0.152 2.228 -1.079", "Ge -2.061 0.338 1.891", "O 1.388 -2.266 -0.121", "O 0.492 1.604 0.410", "O 2.291 -0.081 0.940", "O -0.918 -1.379 -0.974", "H -0.743 1.066 -2.881", "H 1.409 2.759 -1.637", "H -0.916 3.245 -1.000", "H -2.131 -0.405 3.295", "H -2.409 -0.997 1.044", "H -3.562 0.860 1.892", "H -0.318 1.282 0.974", "H 1.307 -2.991 0.525", "H 1.935 -2.619 -0.845", "H 1.577 0.646 0.708", "H -1.489 -1.208 -0.168", "H 3.142 0.180 0.540", "H 1.995 -0.961 0.517", "H -0.037 -1.763 -0.645", "H -0.719 -0.470 -1.397"], "saddle 2": ["O -0.345 0.910 -2.003", "Si 0.158 2.199 -1.059", "Ge -1.987 0.324 1.869", "O 1.365 -2.282 -0.138", "O 0.451 1.559 0.424", "O 2.207 -0.036 0.980", "O -0.904 -1.402 -1.032", "H -0.641 1.050 -2.918", "H 1.402 2.767 -1.615", "H -0.929 3.198 -0.988", "H -1.909 -0.363 3.285", "H -2.445 -0.970 1.044", "H -3.409 0.995 1.983", "H -0.471 1.165 1.026", "H 1.275 -3.014 0.496", "H 1.935 -2.621 -0.850", "H 1.433 0.719 0.705", "H -1.486 -1.242 -0.243", "H 3.066 0.233 0.608", "H 1.954 -0.914 0.555", "H -0.025 -1.789 -0.685", "H -0.697 -0.486 -1.442"], "the products' complex": ["O 1.381 0.776 -1.294", "Si 2.342 0.743 0.056", "Ge -0.375 -2.647 -0.734", "O -2.314 0.683 0.410", "O 1.612 -0.026 1.332", "O -0.814 0.655 2.417", "O -1.069 2.009 -1.313", "H 1.292 -0.035 -1.823", "H 2.482 2.146 0.473", "H 3.613 0.061 -0.264", "H -0.203 -2.422 0.777", "H -0.703 -4.126 -1.004", "H 0.929 -2.268 -1.459", "H -2.396 -0.238 0.098", "H -1.523 -1.765 -1.259", "H -0.174 1.594 -1.386", "H 1.559 -0.996 1.330", "H 0.097 0.465 2.086", "H -0.767 1.527 2.840", "H -1.693 0.674 1.264", "H -1.458 1.966 -2.201", "H -1.817 1.226 -0.345"]}, "run_times": ["search by a learned potential (OrbMol-v2) plus a model of solvation, 2 runs (13 to 22 atoms): 310 to 1,004 s each on 16 vCPUs (AMD EPYC).", "convergence of saddles, with the descents to their ends, by B3LYP-D4 in C-PCM water, in PySCF, 9 runs (22 atoms): 263 to 931 s each on 8 vCPUs (AMD EPYC, Intel Xeon).", "relaxation of the lowest candidates by B3LYP-D4 in C-PCM water, in PySCF, 4 runs (22 atoms): 48 to 445 s each on 8 vCPUs (AMD EPYC, Intel Xeon).", "vibrations by B3LYP-D4 in C-PCM water, in PySCF, 5 runs (22 atoms): 364 to 503 s each on 16 vCPUs (AMD EPYC, Intel Xeon).", "def2-TZVPD single points in PySCF, in four functionals in SMD water, and in ωB97M-V also in C-PCM and a vacuum, 11 runs (3 to 22 atoms): 18 to 545 s each on 4 vCPUs (AMD EPYC, Intel Xeon).", "search by a learned potential (OrbMol-v2) plus a model of solvation, 4 runs (3 to 9 atoms): 10 to 135 s each on 4 vCPUs (AMD EPYC).", "relaxation of the lowest candidates by B3LYP-D4 in C-PCM water, in PySCF, 5 runs (3 to 13 atoms): 17 to 107 s each on 4 vCPUs (AMD EPYC).", "vibrations by B3LYP-D4 in C-PCM water, in PySCF, 5 runs (3 to 13 atoms): 7 to 149 s each on 4 vCPUs (AMD EPYC, Intel Xeon)."]}